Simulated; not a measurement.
{"guest": "Si", "face": "RuAl(110)", "about": "Si on the face and between the atoms under it. That bears on whether it gathers at the face of a growing film of RuAl, or is buried in it. The face was cut from the crystal with a = 2.99 Å, with Al and Ru outermost. In r²SCAN+rVV10 a thinner clean slab has a lower magnetic state, which isn't used.", "coverage": "1 Si atom in the cell, or 1.3 on each nm²", "method": "Plane-wave PAW DFT in VASP 6.6.1, with its usual datasets at 450 eV. rev-vdW-DF2 made the structures, from the proposals of the learned potential PET-MAD. RPBE, BEEF-vdW and r²SCAN+rVV10 are single points on those, with all lengths scaled to each one's own lattice. The face is an ideal one, in a small cell with no other defect, and energies are electronic unless they say otherwise. The slab is Al36Ru36, 10.6 Å thick with its lowest 24 atoms held, in a cell of 0.76 nm² by 24.1 Å. Its k-mesh is 3×3 for structures and 4×4 shifted for energies, which are extrapolated from a Gaussian smearing of 0.2 eV, and have a dipole correction. The slab's runs have no spin, and each state was tested for a magnet from one start in rev-vdW-DF2. Against rev-vdW-DF2's, lengths are +1.0% in RPBE, +0.6% in BEEF-vdW, -0.4% in r²SCAN+rVV10. A depth is measured from the surface that a ball of radius 4 Å traces as it rolls over the film's nuclei. An atom is on the face where that is negative, shallow down to 2.15 Å, and deep from there to 4.3 Å.", "search": "PET-MAD relaxed 106 starts of the atom, on the face and under it, and found 4 minima that leave the other atoms on their sites. DFT relaxed the lowest few of each zone, and also started in up to three shallow holes where PET-MAD has no minimum. A zone's state is the lowest that ended there. Any structure in which whole planes of the film had slid was set aside, even if lower, since these values are for the unfaulted film. PET-MAD then tried 96 bands between near minima, and 48 pushes of the atom. A top is the highest saddle that DFT converged on the lowest route that was found between two states, and was followed down on both sides. A route may begin at any site on the face whose depth is less than −0.8 Å, since moves along the face are taken to be easier. A lower state or route may exist, and a hop this near the face needn't have the bulk's barrier. Last, as a test, each buried state with a film atom over 0.6 Å off its clean site was shaken at random, by about 0.08 Å an atom, and relaxed again. One such shake can miss an unstable state.", "known_errors": ["Our check against measurements, mostly quoted ones, had only lone atoms in pure metals, with no halogen and only two on a lattice site. It added the interstitials' zero-point energies. For the deepest H's energy against the enthalpy of solution in the bulk, in 14 cases (H), rev-vdW-DF2 was off by a mean 0.11 eV (24% of their mean size), and by 21% in the changes between them, which met our mark. The first figure is 42% in RPBE, 52% in BEEF-vdW and 23% in r²SCAN+rVV10. For the face's state against the deepest, beside the enthalpy of segregation, in 15 cases (C, S, Si and H), rev-vdW-DF2 was off by a mean 0.29 eV (23% of their mean size), and by 56% in the changes between them, which missed our mark. The first figure is 25% in RPBE, 25% in BEEF-vdW and 30% in r²SCAN+rVV10. Those on a lattice site were off by 0.70 eV (50%) and 0.75 eV (79%), against measurements that we had marked beforehand as weak.", "For the barriers against measured ones, most of which are of diffusion in the bulk and were set beside the inner hop's, in 15 cases (C, H, N and O), rev-vdW-DF2 was off by a mean 0.24 eV (18% of their mean size), and by 34% in the changes between them, which missed our mark. The first figure is 17% in RPBE, 19% in BEEF-vdW and 19% in r²SCAN+rVV10.", "In random samples, the differences between a case's states and tops moved by a mean 0.01 eV (1% of their mean size) and at most 0.10 eV, in 174 cases, with two more k-points each way in rev-vdW-DF2. Lone atoms' formation energies then moved by a mean 0.01 eV (1% of their mean size) and at most 0.14 eV, in 171 cases. The Bader charges' grid wasn't tested.", "Our DFT code, a second code with its own datasets, differed on the energies between states and tops by a mean 0.02 eV (1% of their mean size) and at most 0.14 eV, in 122 cases, and in r²SCAN+rVV10 by a mean 0.02 eV (1% of their mean size) and at most 0.15 eV, in 122 cases. It didn't repeat the formation energies.", "On lattice sites, a larger slab moved those differences in rev-vdW-DF2 by a mean 0.11 eV (13% of their mean size) and at most 0.53 eV, in 18 cases, and the formation energies by a mean 0.09 eV (5% of their mean size) and at most 0.59 eV, in 20 cases.", "Between the atoms, a larger slab moved those differences in rev-vdW-DF2 by a mean 0.08 eV (4% of their mean size) and at most 0.37 eV, in 9 cases, and the formation energies by a mean 0.05 eV (4% of their mean size) and at most 0.20 eV, in 9 cases.", "With three times the starts, on the same potential, 1 of 119 states and 1 of 15 tops were new or over 0.05 eV lower."], "states": {"on the face": {"formation_energy_eV": {"from": "solid Si", "rev-vdW-DF2": -1.11, "RPBE": -1.05, "BEEF-vdW": -0.98, "r²SCAN+rVV10": -1.16, "range": "0.18 eV, 17% of their mean size", "signs": "agree"}, "in_rev-vdW-DF2": {"depth_Å": -1.99, "height_over_the_clean_face's_outermost_atoms_Å": 1.71, "nearest_neighbours_Å": {"Ru": [2.28, 2.28], "Al": [2.75, 2.75]}, "bader_charge_e": 0.38, "largest_move_of_a_film_atom_Å": 0.09, "strain_energy_of_the_film_without_its_guests_on_the_structures_mesh_eV": 0.08, "wavenumbers_cm-1": "149 276 346", "it_and_its_neighbours_Å": "Si 0.00 0.00 1.71; Ru 0.52 -1.47 0.04; Ru -0.52 1.47 0.04; Al -2.01 -0.71 -0.02; Al 2.01 0.72 -0.02"}}, "shallow": "No minimum was found that leaves the other atoms on their sites. DFT's starts there ended 4 with one of the film's atoms moved by over 1.5 Å. The lowest structure at that depth, with one of the film's atoms moved by over 1.5 Å, lies -0.07 eV from the state on the face, in rev-vdW-DF2 on the structures' mesh.", "deep": {"formation_energy_eV": {"from": "solid Si", "rev-vdW-DF2": 3.81, "RPBE": 3.55, "BEEF-vdW": 3.67, "r²SCAN+rVV10": 3.83, "range": "0.28 eV, 8% of their mean size", "signs": "agree"}, "energy_over_that_on_the_face_eV": {"rev-vdW-DF2": 4.92, "RPBE": 4.6, "BEEF-vdW": 4.65, "r²SCAN+rVV10": 4.99, "range": "0.39 eV, 8% of their mean size", "signs": "agree"}, "in_rev-vdW-DF2": {"depth_Å": 3.99, "height_over_the_clean_face's_outermost_atoms_Å": -4.25, "nearest_neighbours_Å": {"Al": [2.15, 2.52, 2.58], "Ru": [2.17, 2.21, 2.49, 2.53]}, "bader_charge_e": 0.14, "largest_move_of_a_film_atom_Å": 1.17, "strain_energy_of_the_film_without_its_guests_on_the_structures_mesh_eV": 5.26, "wavenumbers_cm-1": "252 416 552", "it_and_its_neighbours_Å": "Si 0.00 0.00 -4.25; Al -2.11 -0.41 -4.15; Ru 1.88 -1.07 -4.16; Ru 0.49 2.16 -4.16; Ru -0.49 -1.51 -6.17; Al 1.09 0.60 -6.44; Ru -0.50 -1.49 -2.26; Al 1.05 0.61 -1.97"}}}, "barriers": {"rates": "By transition-state theory for one atom, at kT/h over the highest in free energy of the top and the two states, with no tunnelling or count of equivalent paths. Only that atom vibrates, harmonically and as in rev-vdW-DF2, with modes under 50 cm⁻¹ raised to that. At a top it has the two modes across its own motion.", "°C": [200, 300, 400], "from the face to the deep state": {"route": "PET-MAD's route has 5 saddles, of which DFT tried the highest 1. DFT tried the tops of 3 routes.", "inward": {"barrier_eV": {"rev-vdW-DF2": 5.0, "RPBE": 4.7, "BEEF-vdW": 4.74, "r²SCAN+rVV10": 5.15, "range": "0.45 eV, 9% of their mean size"}, "rev-vdW-DF2_zero_point_change_to_the_top_eV": 0.01, "rev-vdW-DF2_prefactor_at_300_°C_per_s": "2.3e+12", "log10_rate_constant_per_s": {"rev-vdW-DF2": [-40.9, -31.7, -25.1], "RPBE": [-37.8, -29.0, -22.9], "BEEF-vdW": [-38.3, -29.4, -23.2], "r²SCAN+rVV10": [-42.6, -33.0, -26.3], "range": [4.8, 4.0, 3.4]}}, "outward": {"no_single_barrier_or_rate": "On PET-MAD the route passes a minimum 3.5 eV under this state, at a depth of 2.0 Å, from which it has to climb 2.8 eV. If it is that deep, it would hold the atom, and the top's height wouldn't give the time that this way takes.", "top_over_this_state_eV": {"rev-vdW-DF2": 0.08, "RPBE": 0.1, "BEEF-vdW": 0.1, "r²SCAN+rVV10": 0.16, "range": "0.08 eV, 73% of their mean size"}}, "top_in_rev-vdW-DF2": {"depth_Å": 3.68, "height_over_the_clean_face's_outermost_atoms_Å": -3.88, "nearest_neighbours_Å": {"Ru": [2.15, 2.21, 2.4, 2.59], "Al": [2.16, 2.43]}, "bader_charge_e": 0.13, "largest_move_of_a_film_atom_Å": 0.91, "strain_energy_of_the_film_without_its_guests_on_the_structures_mesh_eV": 4.79, "wavenumbers_cm-1": "417 505", "it_and_its_neighbours_Å": "Si 0.00 0.00 -3.88; Ru 1.71 -1.26 -4.22; Al -2.08 -0.34 -4.35; Ru 0.29 2.17 -4.21; Ru -0.59 -1.58 -2.18; Al 0.96 0.55 -1.72; Ru -1.62 1.14 -2.21"}, "minima_on_its_two_sides_in_rev-vdW-DF2": {"outer": {"is": "with one of the film's atoms moved by over 1.5 Å", "depth_Å": 2.02, "eV_against_the_top_on_the_structures_mesh": -3.76}, "inner": {"is": "deep", "depth_Å": 4.02, "eV_against_the_top_on_the_structures_mesh": -0.05}}}}, "doubts": ["Some of these results are doubtful; see the notes after them."], "notes_on_the_results": {"doubts": ["The deep state isn't the lowest that was found. A structure with one of the film's atoms moved by over 1.5 Å lies 2.64 eV lower, in rev-vdW-DF2 on the structures' mesh, and such structures weren't sought for themselves."]}, "run_times": ["rev-vdW-DF2 single points on a crystal at several volumes in VASP, 2 runs (2 atoms): 379 to 395 s each on 16 vCPUs (AMD EPYC).", "RPBE single points on a crystal at several volumes in VASP, 2 runs (2 atoms): 23 to 29 s each on 16 vCPUs (AMD EPYC).", "BEEF-vdW single points on a crystal at several volumes in VASP, 2 runs (2 atoms): 378 to 395 s each on 16 vCPUs (AMD EPYC).", "r²SCAN+rVV10 single points on a crystal at several volumes in VASP, 2 runs (2 atoms): 96 to 367 s each on 16 vCPUs (AMD EPYC).", "a search with the learned potential PET-MAD, 5 runs (72 to 73 atoms): 27 to 8,614 s each on 16 vCPUs (AMD EPYC, Intel Xeon).", "rev-vdW-DF2 relaxation of a slab in VASP, with the learned potential PET-MAD choosing the steps, 11 runs (72 to 73 atoms): 614 to 3,253 s each on 16 vCPUs (AMD EPYC, Intel Xeon).", "rev-vdW-DF2 single point on a slab in VASP, with Bader's charges by critic2, 4 runs (72 to 73 atoms): 622 to 683 s each on 16 vCPUs (AMD EPYC, Intel Xeon).", "RPBE, BEEF-vdW and r²SCAN+rVV10 single points on a slab in VASP, 4 runs (72 to 73 atoms): 2,503 to 3,798 s each on 16 vCPUs (AMD EPYC, Intel Xeon).", "rev-vdW-DF2 test for spin in VASP (72 atoms): 2,730 s on 16 vCPUs (Intel Xeon).", "rev-vdW-DF2 test for spin, force constants of a guest, and single point without it in VASP, 3 runs (73 atoms): 3,140 to 3,481 s each on 16 vCPUs (AMD EPYC, Intel Xeon).", "rev-vdW-DF2 search for a saddle in VASP, with the learned potential PET-MAD choosing the steps, 5 runs (73 atoms): 1,333 to 2,542 s each on 16 vCPUs (AMD EPYC, Intel Xeon).", "rev-vdW-DF2 relaxations from a saddle's two sides in VASP, with the learned potential PET-MAD choosing the steps, 2 runs (73 atoms): 3,367 to 4,605 s each on 16 vCPUs (AMD EPYC, Intel Xeon)."]}